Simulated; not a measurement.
{"material": "amorphous SiO₂", "defect": "interstitial Br", "method": "These results are calculated by density functional theory, in the hybrid HSE06 unless a key names another functional. The film is modelled by 6 periodic cells, with no surface, which were chosen from 12 for a low energy, a wide gap and few dangling bonds. First the learned potential PET-MAD-S 1.6 quenched them from the melt at about 80 K/ps, with springs to keep hot anions from pairing. r²SCAN then aged each by keeping whichever of over 100 local disturbances lowered it, and r²SCAN+rVV10 relaxed it to zero stress. Plain r²SCAN then relaxed its atoms once more. Each site is a random hollow of a cell. The film only relaxes about the defect, and isn't melted or annealed with it, so an impurity that was there during growth may be bonded otherwise. The search can move the defect by a bond or more, and to another place at each charge. Our plane-wave PAW DFT code relaxed each charge at fixed volume and spin, first in r²SCAN (500 eV) from distorted starts and from the neighbouring charges' structures, and then in HSE06 (450 eV) from the best of those, at the k-point (¼, ¼, ¼), with Γ too for the band edges. Spin–orbit coupling and zero-point motion are left out. Charged cells have Kumagai and Oba's correction, and vertical levels that of Gake et al., both in our own code, with the film's dielectric constants from perturbation theory in r²SCAN, at Γ in one to three of its cells.", "known_error": "In our tests, mostly on vacancies, H and main-group guests in oxides and nitrides, a site's thermodynamic level in HSE06 moved by 0.05 eV in VASP at the same structures (root mean square), by 0.2 in a cell four times as large, and by 0.2 with 60% more starts, which moved a mean of six sites by 0.1. Most hardly moved, and a few by 1 eV or more. Those starts moved HSE06's vertical levels by 0.4 eV, and formation energies in both HSE06 and r²SCAN by 0.2, apart from two sites in Si₃N₄. Where we compared them, HSE06's gaps of such cells lay from about 1.5 eV under measured ones (SiO₂ and AlN) to about 1 over (Nb₂O₅), so whether a level near an edge is in a real film's gap isn't settled.", "check_against_measurements": "In HSE06, eleven vertical levels in amorphous oxides were 0.9 eV from measured absorption, photoemission and detrapping energies (root mean square), which misses our bar of 0.6, though an absorption also has the attraction that these leave out. The error in a change was 1.2 eV, against 2.1 for predicting none. HSE06's thermodynamic levels in two silicate glasses failed against redox potentials in melts: under 80% of pairs were in order, and changes were worse than predicting none. A melt compensates each charge and these cells don't, and the errors follow the defect's charge, by about 1 eV for each unit.", "warnings": ["Some of these results are doubtful; see the notes after them."], "definitions": "A level is the Fermi level at which two relaxed charges are equal in energy, whatever barrier lies between them. A vertical level keeps the atoms of its first charge, and has no attraction between electron and hole. Each method's edges are its own highest filled and lowest empty levels of the same cell with nothing added. They can be tail states, and they and the film's own traps can lie on the miscoordinated atoms that a fast quench leaves. U is the level at which a charge gains an electron less that at which it loses one. It is given only at sites where every carrier is on or beside the defect, so its mean needn't be the difference of the mean levels. A carrier counts as spread if under about half of it lies in a sphere of 15 atoms' volume. So small a cell can't hold a shallow, hydrogen-like state. A state with no unpaired electron is spin-restricted. Each method has its own state of each charge, which is the lowest that it found, except that one with a spread carrier has to be 0.7 eV lower to count, and one with a carrier trapped elsewhere 0.5 eV. Charges that weren't tried can be lower, as the film itself can trap further carriers. A bond is any contact within 0.45 Å of the covalent radii's sum that no third atom bridges at over 80°. Formation energies have the Fermi level at the method's own valence edge, and exchange atoms with solid Br₂. They leave out what the glass itself gained, where undoing the defect shows a gain. An atom's spin or share is that in its Voronoi cell.", "charges_tried": ["+1", "0", "−1"], "site": "4 of 6", "place_angstrom": [5.38, 0.59, 8.85], "the_host_cells_atoms_by_number_of_bonds_in_r2scan": {"O": {"2": 72}, "Si": {"4": 36}}, "structure_before_relaxing_made_from_the_r2scan_host": {"lattice_angstrom": [[11.41, 0.223, 0.147], [0.223, 12.046, -0.093], [0.147, -0.094, 12.041]], "positions_angstrom": {"O1": [6.45, 6.72, 9.76], "O2": [2.23, 5.91, 9.3], "O3": [4.02, 2.93, 5.45], "O4": [10.4, 8.56, 7.47], "O5": [5.74, 7.65, 3.22], "O6": [7.11, 5.96, 4.76], "O7": [0.32, 7.21, 5.34], "O8": [8.82, 6.35, 10.98], "O9": [1.37, 2.46, 5.57], "O10": [2.19, 7.84, 0.59], "O11": [10.82, 7.59, 9.81], "O12": [8.54, 3.82, 3.38], "O13": [9.56, 9.75, 0.67], "O14": [0.62, 6.13, 2.06], "O15": [2.11, 3.49, 10.1], "O16": [2.99, 0.72, 0.73], "O17": [9.32, 1.79, 11.4], "O18": [7.53, 3.39, 10.34], "O19": [2.1, 5.39, -0.1], "O20": [8.38, 8.29, 9.2], "O21": [4.98, 0.57, 4.84], "O22": [0.73, 9.84, 1.33], "O23": [10.17, 10.09, 9.67], "O24": [11.16, 5.97, 7.54], "O25": [3.62, 11.52, 2.97], "O26": [10.0, 3.88, 6.52], "O27": [7.49, 8.54, 4.92], "O28": [10.43, 8.42, 2.69], "O29": [8.2, 3.86, 0.78], "O30": [3.13, 5.92, 2.19], "O31": [2.86, -0.24, 10.22], "O32": [2.95, 11.1, 7.57], "O33": [11.42, 5.29, 10.76], "O34": [10.65, 7.32, 0.34], "O35": [8.27, 2.16, 5.46], "O36": [7.47, 8.48, 11.68], "O37": [3.11, 10.21, 0.08], "O38": [9.35, 5.94, 2.15], "O39": [6.85, 1.59, 12.06], "O40": [8.44, 2.44, 8.03], "O41": [0.8, 11.22, 8.96], "O42": [5.89, 10.27, 3.75], "O43": [2.76, 7.3, 4.4], "O44": [5.35, 11.64, 11.32], "O45": [9.19, 6.81, 5.99], "O46": [11.1, 11.71, 11.49], "O47": [2.26, 4.69, 4.49], "O48": [6.73, 4.58, 8.16], "O49": [2.59, 4.38, 7.09], "O50": [1.54, 11.88, 5.49], "O51": [7.61, 9.15, 2.22], "O52": [5.39, 0.44, 1.81], "O53": [3.8, 2.08, 2.99], "O54": [6.28, 2.6, 3.87], "O55": [11.81, 1.99, 10.95], "O56": [10.29, 11.2, 2.79], "O57": [11.46, 3.49, 8.66], "O58": [3.84, 10.42, 5.31], "O59": [6.74, 5.4, 2.25], "O60": [1.11, 9.35, 10.81], "O61": [11.14, 1.33, 4.03], "O62": [2.44, 7.03, 6.97], "O63": [10.72, 1.42, 1.46], "O64": [1.68, 9.3, 5.96], "O65": [4.7, 5.42, 4.09], "O66": [1.8, 1.4, 8.53], "O67": [9.22, 4.8, 8.84], "O68": [4.54, 5.96, 8.07], "O69": [8.6, 1.27, 3.06], "O70": [7.46, 11.13, 0.4], "O71": [6.77, 7.05, 7.12], "O72": [10.57, 1.37, 6.57], "Si73": [7.89, 2.45, 3.93], "Si74": [8.23, 4.77, 2.11], "Si75": [3.82, 0.72, 2.11], "Si76": [6.12, 0.23, 0.39], "Si77": [1.97, 6.35, 1.17], "Si78": [8.0, 2.65, 11.69], "Si79": [2.95, 5.78, 7.85], "Si80": [3.76, 11.54, 11.54], "Si81": [0.41, 1.15, 5.37], "Si82": [2.25, 11.88, 8.77], "Si83": [7.95, 3.77, 8.85], "Si84": [1.83, 7.72, 5.65], "Si85": [2.46, 10.69, 6.08], "Si86": [10.61, 7.2, 6.61], "Si87": [1.05, 2.46, 9.49], "Si88": [10.56, 6.99, 1.92], "Si89": [4.66, 11.19, 4.19], "Si90": [10.52, 4.55, 7.9], "Si91": [2.54, 3.59, 5.66], "Si92": [7.95, 9.63, 0.71], "Si93": [9.93, 8.66, 9.0], "Si94": [10.43, 6.55, 10.97], "Si95": [10.15, 0.79, 2.86], "Si96": [11.5, 10.68, 10.33], "Si97": [10.6, 9.87, 1.92], "Si98": [6.05, 6.09, 3.54], "Si99": [10.74, 1.23, 11.89], "Si100": [1.75, 9.32, 0.18], "Si101": [3.17, 5.84, 3.8], "Si102": [6.7, 8.92, 3.54], "Si103": [7.73, 7.46, 10.43], "Si104": [1.66, 4.98, 10.49], "Si105": [4.8, 2.09, 4.31], "Si106": [9.32, 2.41, 6.65], "Si107": [7.63, 7.13, 5.74], "Si108": [6.13, 6.09, 8.27], "Br109": [5.38, 0.59, 8.85]}}, "gap_in_hse06_ev": 7.47, "gap_in_r2scan_ev": 6.37, "levels": [{"charges": "+1/0", "above_valence_edge_in_hse06_ev": 2.05, "below_conduction_edge_in_hse06_ev": 5.42, "above_valence_edge_in_r2scan_ev": 1.05}, {"charges": "0/−1", "above_valence_edge_in_hse06_ev": 3.86, "below_conduction_edge_in_hse06_ev": 3.61, "above_valence_edge_in_r2scan_ev": 2.93}], "vertical_levels": [{"from_charge": "+1", "to_charge": "0", "above_valence_edge_in_hse06_ev": 6.83, "below_conduction_edge_in_hse06_ev": 0.65}, {"from_charge": "0", "to_charge": "+1", "above_valence_edge_in_hse06_ev": -0.21, "below_conduction_edge_in_hse06_ev": 7.68, "notes_on_hse06": ["Here it lies within the valence band."]}, {"from_charge": "0", "to_charge": "−1", "above_valence_edge_in_hse06_ev": 5.02, "below_conduction_edge_in_hse06_ev": 2.46}, {"from_charge": "−1", "to_charge": "0", "above_valence_edge_in_hse06_ev": 2.2, "below_conduction_edge_in_hse06_ev": 5.27}], "u_by_charge_in_hse06_ev": {"0": 1.81}, "states_in_hse06": [{"charge": "+1", "unpaired_electrons": 0, "carriers": "on or beside the defect", "lowest_of_the_charges_tried_at_fermi_levels": "below 2.05 eV", "formation_energy_in_r2scan_ev": 0.06, "correction_included_in_hse06_ev": 0.47, "bonds_of_the_added_Br": "O at 1.81 Å", "new_bonds_between_anions": ["O40–Br109 at 1.81 Å"], "other_minima": [{"uncorrected_energy_over_this_in_hse06_ev": 0.39, "unpaired_electrons": 0}], "unpaired_electrons_tried_in_either_method": [0, 2], "starts": {"HSE06": 2, "r²SCAN": 31}, "largest_force_ev_per_angstrom": 0.026, "relaxed_positions_of_atoms_that_moved_over_0.15_angstrom": {"O1": [6.1, 7.38, 9.81], "O2": [1.94, 5.97, 9.11], "O4": [10.53, 8.24, 7.67], "O6": [6.87, 6.05, 4.99], "O7": [0.17, 7.01, 5.42], "O8": [8.46, 6.3, 10.57], "O11": [10.58, 7.75, 10.21], "O12": [8.48, 3.71, 3.88], "O13": [9.72, 9.73, 0.69], "O14": [0.51, 6.12, 1.71], "O15": [2.03, 3.58, 10.02], "O16": [3.14, 0.7, 0.6], "O17": [9.45, 2.18, 11.4], "O18": [7.42, 3.87, 11.0], "O19": [2.11, 5.51, -0.32], "O20": [8.34, 8.52, 9.17], "O21": [4.77, 0.46, 4.9], "O23": [10.31, 10.19, 9.43], "O24": [10.86, 5.58, 7.5], "O25": [3.64, 11.44, 2.84], "O26": [9.54, 3.37, 6.83], "O29": [8.44, 3.79, 1.26], "O30": [3.02, 5.91, 2.08], "O31": [3.2, -0.38, 10.04], "O32": [2.9, 11.02, 7.42], "O33": [11.29, 5.37, 10.8], "O34": [9.77, 6.93, 0.55], "O35": [8.23, 1.6, 5.54], "O36": [7.6, 8.58, 11.75], "O38": [9.46, 5.85, 2.81], "O39": [7.05, 1.63, 12.21], "O40": [8.81, 1.05, 8.08], "O41": [0.95, 11.39, 9.02], "O43": [2.48, 7.27, 4.24], "O44": [5.58, 11.64, 11.32], "O45": [8.98, 6.81, 6.2], "O46": [10.84, 11.81, 11.33], "O48": [6.79, 5.19, 8.76], "O50": [1.72, 11.85, 5.22], "O51": [7.75, 9.18, 2.29], "O54": [6.28, 2.36, 3.96], "O55": [11.97, 1.91, 10.96], "O57": [11.45, 3.21, 8.62], "O58": [3.78, 10.18, 5.15], "O59": [6.84, 5.34, 2.51], "O60": [1.09, 9.52, 10.83], "O61": [11.23, 1.37, 3.91], "O64": [1.5, 9.27, 5.81], "O65": [4.57, 5.53, 4.02], "O66": [2.09, 1.41, 8.57], "O67": [9.26, 4.36, 9.19], "O68": [4.39, 6.05, 8.17], "O70": [7.64, 11.2, 0.51], "O71": [6.55, 7.34, 7.2], "O72": [10.76, 1.11, 6.43], "Si73": [7.88, 2.22, 4.1], "Si74": [8.32, 4.69, 2.61], "Si76": [6.28, 0.26, 0.46], "Si77": [1.94, 6.39, 1.0], "Si78": [8.12, 2.81, 12.04], "Si79": [2.83, 5.83, 7.76], "Si80": [3.96, 11.51, 11.44], "Si81": [0.54, 1.09, 5.21], "Si82": [2.44, 11.86, 8.69], "Si83": [7.9, 4.82, 9.83], "Si84": [1.64, 7.68, 5.56], "Si85": [2.43, 10.58, 5.93], "Si86": [10.48, 6.94, 6.7], "Si88": [10.42, 6.9, 2.05], "Si90": [10.32, 4.14, 8.0], "Si92": [8.11, 9.7, 0.81], "Si94": [10.18, 6.49, 11.07], "Si96": [11.52, 10.82, 10.27], "Si101": [3.03, 5.84, 3.68], "Si103": [7.54, 7.82, 10.36], "Si104": [1.52, 5.06, 10.37], "Si106": [9.32, 1.77, 6.7], "Si107": [7.47, 7.24, 5.86], "Si108": [5.89, 6.51, 8.42], "Br109": [7.07, 1.2, 8.53]}}, {"charge": "0", "unpaired_electrons": 1, "carriers": "on or beside the defect", "lowest_of_the_charges_tried_at_fermi_levels": "above 2.05 eV and below 3.86 eV", "formation_energy_in_r2scan_ev": 1.11, "bonds_of_the_added_Br": "none", "atoms_with_most_spin": [{"atom": "Br109", "spin": 0.93}], "unpaired_electrons_tried_in_either_method": [1], "starts": {"HSE06": 1, "r²SCAN": 32}, "largest_force_ev_per_angstrom": 0.02, "relaxed_positions_of_atoms_that_moved_over_0.15_angstrom": {"Br109": [6.85, 0.01, 8.29]}}, {"charge": "−1", "unpaired_electrons": 0, "lowest_of_the_charges_tried_at_fermi_levels": "above 3.86 eV", "formation_energy_in_r2scan_ev": 4.04, "correction_included_in_hse06_ev": 0.28, "bonds_of_the_added_Br": "Si at 2.44 Å", "unpaired_electrons_tried_in_either_method": [0], "starts": {"HSE06": 2, "r²SCAN": 22}, "largest_force_ev_per_angstrom": 0.019, "relaxed_positions_of_atoms_that_moved_over_0.15_angstrom": {"O4": [10.42, 8.4, 7.47], "O24": [11.1, 5.76, 7.42], "O26": [9.86, 3.54, 6.64], "O40": [8.28, 2.4, 8.17], "Si90": [10.43, 4.35, 7.87], "Si106": [9.13, 1.97, 6.8], "Br109": [8.28, -0.29, 7.12]}}], "notes_on_the_results": {"warnings": ["HSE06 often shares a hole between two O in silica, as at five of our six sites of Al there, where spin resonance finds it on one."]}}